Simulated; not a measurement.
{"formula": "AlF3", "space_group": "R-3c", "property": "a dopant's or impurity's charge states, levels and formation energy", "of": {"defect": "Mg on Al's site"}, "series": ["Guests on Al's site in AlF3 (R-3c)", "Mg on Al's site in different crystals"], "results": {"r²SCAN": {"method": {"name": "r²SCAN supercell at one k-point, searched from several starting structures in PBEsol, corrected for its size, and set against HSE06's band edges, with the energies of the states that are stable or nearly so from a larger supercell of 152 atoms", "program": "VASP 6.6.1 for the supercells and the alignment of the band edges, and our DFT code for the host's permittivities, gap in HSE06 and competing phases, with our own scripts for the search, the relaxations and the size correction", "known_error": "As it's run here, 23 levels of single acceptors were 0.20 eV from measured ones on average, or 48% of their mean depth, and mostly too deep. It gave no value for 1 more, which may be the harder ones. The tests of the method as it's run here weren't blind: the calculation, and our rules for which values count, were refined after results on those cases had been seen, though nothing was fitted to them. With earlier builds and no larger supercell, a blind test missed our pass mark on 15 acceptors, whose depths were 0.20 eV from measured ones on average (75% of the mean depth), and mostly too large. Localised holes have come out as much as 0.8 eV too deep, which for Zn in Ga₂O₃ was 108% of the measured depth. Formation energies were checked only for 8 interstitial 3d metals in Si, and were 0.43 eV (16%) from measured ones on average, and mostly too low.", "formation_energies": "They are VASP's, all lowered by 0.01 eV, which is our DFT code's difference from it on single points at a charge of −1, each with its own elements. That is because VASP's PAW files here are lighter."}, "values": {"host_band_gap_in_HSE06_eV": 10.52, "stable_charges": [0, -1], "further_charges_may_be_stable": true, "transition_levels": [{"charges": "0/-1", "rests_on": "the carrier's orbital in the distorted cell without it, which avoids self-interaction", "above_valence_band_eV": 3.17, "below_conduction_band_eV": 7.35, "kind": "hole localised at the defect"}], "formation_energy_with_fermi_level_at_valence_band_top_eV": {"0": 1.1, "-1": 4.27}, "formation_energy_with_fermi_level_in_mid_gap_eV": -0.99, "growth_for_these_energies": {"favours_the_defect": "most", "chemical_potentials_from_elements_at_0_K_eV": {"Mg": -9.34, "Al": -12.23}, "in_equilibrium_with": ["F₂ gas at 1000 K and 1 bar", "solid MgF₂ from the Materials Project"]}, "unpaired_electrons": {"0": 1, "-1": 0}, "capture_of_a_carrier": {"charge_before": 0, "captures": "electron", "zero_phonon_line_eV": 7.35, "relaxation_energy_eV": 2.2, "mean_phonon_energy_meV": 56, "huang_rhys_factor": 39.1, "classical_barrier_to_nonradiative_capture_eV": 3.0, "emission_peak_if_radiative_eV": 5.15, "emission_width_at_300_K_eV": 0.93}}, "bader_charges": {"method": "Bader's partition of r²SCAN's density in our DFT code, on VASP's structures and spins, in units of e. They are usually much smaller than formal charges.", "by_the_cell's_charge": {"−1": {"guest": 1.8, "atom_that_it_replaces": 2.66, "nearest_neighbours": [{"element": "F", "count": 6, "mean_charge": -0.89, "in_the_perfect_crystal": -0.89}]}}}, "second_code": {"method": "Our DFT code repeated the stable states in r²SCAN as single points on VASP's structures and spins, with its own PAW files and its own energies of the elements. It then searched each for a lower electronic state, with the spin free and the atoms held. The structures, the band edges, any change in a larger supercell and any hydrogen-like estimate are taken from the first calculation, so those aren't checked. For a localised carrier only the closed shell at its structure was repeated, since its energy is taken from that.", "levels_above_valence_band": {"(0/−1)": {"VASP_eV": 3.17, "dft_eV": 3.15, "difference_as_percent_of_the_gap": -0.1}}, "formation_energy_from_the_elements_in_mid_gap": {"VASP_eV": 1.91, "dft_eV": 1.9, "difference_as_percent": -0.3}, "search_by_charge": {"−1": "It found no state more than 0.05 eV lower."}}}, "HSE06": {"method": {"name": "HSE06 supercell at one k-point, with the atoms relaxed from where r²SCAN left them after a search in PBEsol, and also from where the other hybrid did, and from its own state with a further hole, and corrected for its size, with r²SCAN's changes of energy in a larger supercell of 152 atoms", "program": "Our DFT code, after the semilocal runs in VASP 6.6.1, with our own scripts for the search, the relaxations and the size correction", "known_error": "As it's run here, 22 levels of single acceptors were 0.12 eV from measured ones on average, or 29% of their mean depth. It gave no value for 2 more, which may be the harder ones. The tests of the method as it's run here weren't blind: the calculation, and our rules for which values count, were refined after results on those cases had been seen, though nothing was fitted to them. It usually binds a localised hole less deeply than the study in r²SCAN does."}, "values": {"host_band_gap_eV": 10.54, "stable_charges": [1, 0, -1], "further_charges_may_be_stable": true, "transition_levels": [{"charges": "+1/0", "above_valence_band_eV": 0.56, "below_conduction_band_eV": 9.98}, {"charges": "0/-1", "above_valence_band_eV": 1.21, "below_conduction_band_eV": 9.33}], "capture_of_a_carrier": {"charge_before": 0, "captures": "electron", "zero_phonon_line_eV": 9.33, "relaxation_energy_eV": 2.95, "mean_phonon_energy_meV": 62, "huang_rhys_factor": 47.3, "classical_barrier_to_nonradiative_capture_eV": 3.44, "emission_peak_if_radiative_eV": 6.38, "emission_width_at_300_K_eV": 1.11}}}, "DD-RSH-CAM": {"method": {"name": "DD-RSH-CAM supercell at one k-point, with the atoms relaxed from where r²SCAN left them after a search in PBEsol, and also from where the other hybrid did, and from its own state with a further hole, and corrected for its size, with r²SCAN's changes of energy in a larger supercell of 152 atoms", "program": "Our DFT code, after the semilocal runs in VASP 6.6.1, with our own scripts for the search, the relaxations and the size correction", "known_error": "As it's run here, 20 levels of single acceptors were 0.53 eV from measured ones on average, or 122% of their mean depth, and mostly too deep. We count that as a miss. It gave no value for 4 more, which may be the harder ones. The tests of the method as it's run here weren't blind: the calculation, and our rules for which values count, were refined after results on those cases had been seen, though nothing was fitted to them. Localised holes have come out over 1 eV too deep, which for Li in MgO is over 150% of the measured depth."}, "values": {"host_band_gap_eV": 15.53, "stable_charges": [1, 0, -1], "further_charges_may_be_stable": true, "transition_levels": [{"charges": "+1/0", "above_valence_band_eV": 3.71, "below_conduction_band_eV": 11.82}, {"charges": "0/-1", "above_valence_band_eV": 4.59, "below_conduction_band_eV": 10.94}], "capture_of_a_carrier": {"charge_before": 0, "captures": "electron", "zero_phonon_line_eV": 10.94, "relaxation_energy_eV": 2.71, "mean_phonon_energy_meV": 55, "huang_rhys_factor": 49.7, "classical_barrier_to_nonradiative_capture_eV": 6.24, "emission_peak_if_radiative_eV": 8.23, "emission_width_at_300_K_eV": 1.02}}}}, "agreement": "The functionals r²SCAN, HSE06 and DD-RSH-CAM agree that this defect can turn negative (an acceptor level), but not on whether it can also turn positive (a donor level): in r²SCAN it is stable at a charge of 0 and −1; in HSE06 and DD-RSH-CAM at +1, 0 and −1. A level counts here however deep it is, and needn't dope the crystal. Further charges may be stable in each. Of the levels that can be compared, (0/−1) differs most: r²SCAN, HSE06 and DD-RSH-CAM put it 30%, 11% and 30% of the way up their gaps, and differ by 19% of the gap. These results aren't independent: the hybrids start from r²SCAN's structures and spins, from each other's, or from their own with a further hole, and try no other charge, and r²SCAN takes HSE06's band edges. At a charge of +1 their spins differ, with a net moment of 0 μB in r²SCAN, 0 μB in HSE06 and 2 μB in DD-RSH-CAM.", "formation_energy_from_the_elements_in_mid_gap": {"about": "The guest comes from its element at 0 K, and any atom that it replaces returns to its own, so no compound limits their chemical potentials. The Fermi level is in the middle of HSE06's gap, and each method has its own lowest charge there. The elements have r²SCAN's structures and magnetic orders in each method, but for weak moments and moves worth under 0.05 eV, and any change that r²SCAN found in a larger supercell is added in each, unless the notes on HSE06 say otherwise. Unless it's noted otherwise, the r²SCAN and rev-vdW-DF2 values are VASP's, shifted by our DFT code's difference from it on single points in r²SCAN. The HSE06 value comes from the same code and supercells as its levels, with no dispersion forces. The rev-vdW-DF2 value comes from single points in VASP on r²SCAN's structures and spins, at each charge within 0.5 eV of the lowest in r²SCAN. HSE06's and rev-vdW-DF2's formation energies haven't been checked against measurements.", "r²SCAN": {"program": "VASP, shifted towards our DFT code", "charge": -1, "energy_eV": 1.9}, "HSE06": {"program": "our DFT code", "charge": -1, "energy_eV": 1.89, "by_charge_with_fermi_level_at_valence_band_top_eV": {"+1": 5.39, "0": 5.95, "−1": 7.17}}, "rev-vdW-DF2": {"program": "VASP, shifted towards our DFT code", "charge": -1, "energy_eV": 1.68}, "agreement": {"on_the_sign": "they agree", "spread_eV": 0.22, "spread_as_percent_of_the_mean_size": 12}}, "explaining_quantities": {"about": "These are for the first supercell, and the charges that came out stable, except those whose energy is only an estimate. Each functional relaxes from the last one's structure, and stops once it's predicted to gain under 8 meV more (16 in r²SCAN, after its first step), so distances may be a few hundredths of an Å off its own minimum, or still the last one's. One k-point can split bonds that should be equal, by as much as 6% for a soft centre in a narrow gap, and so a splitting of that size doesn't show a real distortion. A guest's move off its site may be false too. Orbitals are Kohn–Sham ones at the supercell's one k-point, which misses the band edges, and count from that functional's own valence-band top with no correction for the cell's charge, so they aren't transition levels. The nearest atoms needn't all be bonded.", "host_band_edges_on_r²SCAN's_structure_with_the_mean_potentials_aligned": {"r²SCAN": {"valence_band_top_eV": 0.0, "conduction_band_bottom_eV": 9.08}, "HSE06": {"valence_band_top_eV": -1.18, "conduction_band_bottom_eV": 9.34}}, "host_static_permittivity_in_r²SCAN_principal_values": [4.7, 4.7, 5.0], "r²SCAN": {"moments_and_shares": "within VASP's atomic spheres", "nearest_atoms_of_the_replaced_atom_Å": {"F": [1.8, 1.8, 1.8, 1.8, 1.8, 1.8]}, "by_charge": {"0": {"nearest_atoms_Å": {"F": [1.83, 1.9, 1.91, 1.91, 1.92, 2.14]}, "guest_off_its_site_Å": 0.24, "largest_move_of_a_host_atom_Å": 0.33, "percent_of_the_trapped_carrier_on_the_guest": 0}, "-1": {"no_atom_moved_in_this_functional": true, "nearest_atoms_Å": {"F": [1.92, 1.92, 1.92, 1.92, 1.92, 1.92]}, "guest_off_its_site_Å": 0.0, "largest_move_of_a_host_atom_Å": 0.15, "the_cell's_moment_μB": 0, "highest_filled_orbital": {"eV": 0.62, "percent_on_the_guest": 0}, "lowest_empty_orbital": {"eV": 9.85, "percent_on_the_guest": 1}}}}, "HSE06": {"moments_and_shares": "Hirshfeld's and Voronoi's, in our DFT code", "nearest_atoms_of_the_replaced_atom_Å": {"F": [1.8, 1.8, 1.8, 1.8, 1.8, 1.8]}, "by_charge": {"+1": {"nearest_atoms_Å": {"F": [1.79, 1.8, 1.92, 1.92, 2.12, 2.5]}, "guest_off_its_site_Å": 0.5, "largest_move_of_a_host_atom_Å": 1.19, "the_cell's_moment_μB": 0, "highest_filled_orbital": {"eV": 0.15, "percent_on_the_guest": 0}, "lowest_empty_orbital": {"eV": 5.06, "percent_on_the_guest": 0}}, "0": {"nearest_atoms_Å": {"F": [1.84, 1.85, 1.92, 1.92, 1.98, 2.03]}, "guest_off_its_site_Å": 0.27, "largest_move_of_a_host_atom_Å": 0.39, "the_cell's_moment_μB": 1, "moment_on_the_guest_μB": 0.0, "highest_filled_orbital": {"eV": 0.29, "percent_on_the_guest": 0}, "lowest_empty_orbital": {"eV": 2.47, "percent_on_the_guest": 0}}, "-1": {"nearest_atoms_Å": {"F": [1.93, 1.93, 1.93, 1.93, 1.93, 1.93]}, "guest_off_its_site_Å": 0.0, "largest_move_of_a_host_atom_Å": 0.15, "the_cell's_moment_μB": 0, "highest_filled_orbital": {"eV": 0.56, "percent_on_the_guest": 0}, "lowest_empty_orbital": {"eV": 11.32, "percent_on_the_guest": 0}}}}, "DD-RSH-CAM": {"moments_and_shares": "Hirshfeld's and Voronoi's, in our DFT code", "nearest_atoms_of_the_replaced_atom_Å": {"F": [1.77, 1.77, 1.77, 1.77, 1.77, 1.77]}, "by_charge": {"+1": {"nearest_atoms_Å": {"F": [1.77, 1.79, 1.86, 1.89, 2.14, 2.2]}, "guest_off_its_site_Å": 0.46, "largest_move_of_a_host_atom_Å": 0.51, "the_cell's_moment_μB": 2, "moment_on_the_guest_μB": 0.01, "highest_filled_orbital": {"eV": 0.12, "percent_on_the_guest": 0}, "lowest_empty_orbital": {"eV": 8.12, "percent_on_the_guest": 0}}, "0": {"nearest_atoms_Å": {"F": [1.8, 1.89, 1.89, 1.89, 1.9, 2.17]}, "guest_off_its_site_Å": 0.27, "largest_move_of_a_host_atom_Å": 0.42, "the_cell's_moment_μB": 1, "moment_on_the_guest_μB": 0.01, "highest_filled_orbital": {"eV": 0.42, "percent_on_the_guest": 0}, "lowest_empty_orbital": {"eV": 8.44, "percent_on_the_guest": 0}}, "-1": {"nearest_atoms_Å": {"F": [1.9, 1.9, 1.9, 1.9, 1.9, 1.9]}, "guest_off_its_site_Å": 0.0, "largest_move_of_a_host_atom_Å": 0.16, "the_cell's_moment_μB": 0, "highest_filled_orbital": {"eV": 0.63, "percent_on_the_guest": 0}, "lowest_empty_orbital": {"eV": 16.35, "percent_on_the_guest": 0}}}}}, "structure": {"host": {"relaxed_in": "r²SCAN", "relaxed_by": "our DFT code", "cell": {"a": 4.884, "c": 12.484}, "sites": [["Al", "6b", 0, 0, 0], ["F", "18e", 0.4135, 0, 0.25]], "starting_structure": "a measured one from the Crystallography Open Database"}, "defect_in_r²SCAN": {"supercell_vectors_Å": [[-4.884, -8.459, 0.0], [-9.768, 0.0, 0.0], [-4.884, -2.82, -8.323]], "the_16_nearest_atoms_from_the_guest_by_charge_Å": {"0": [["F", 1.53, 0.19, -1.0], ["F", -0.72, -1.51, -0.91], ["F", -1.18, 1.15, -0.97], ["F", 0.25, 1.41, 1.26], ["F", 0.82, -1.17, 1.28], ["F", -1.74, -0.16, 1.24], ["Al", 2.31, 1.39, -1.94], ["F", 1.84, 2.75, -0.84], ["Al", -0.2, -2.84, -1.92], ["Al", 2.26, -1.43, 2.24], ["F", 0.82, 1.72, -2.94], ["F", 1.24, -3.17, -0.87], ["F", 0.84, -1.76, -2.95], ["F", 3.31, -0.37, 1.19], ["Al", -2.61, 1.41, -1.94], ["Al", -0.19, 2.8, 2.25]], "-1": [["F", -0.53, -1.49, -1.1], ["F", 0.53, 1.48, 1.1], ["F", 1.02, -1.2, 1.1], ["F", 1.55, 0.28, -1.1], ["F", -1.55, -0.28, 1.1], ["F", -1.02, 1.2, -1.11], ["Al", -2.45, -1.4, 2.07], ["Al", 0.02, 2.82, 2.07], ["Al", -0.02, -2.82, -2.08], ["Al", -2.43, 1.42, -2.08], ["Al", 2.43, -1.42, 2.07], ["Al", 2.45, 1.39, -2.08], ["F", -2.01, -2.82, 1.03], ["F", -3.45, 0.34, -1.04], ["F", -1.44, 3.15, 1.04], ["F", 2.02, 2.82, -1.04]]}}}, "notes": {"on all the methods": ["Charges from +1 to −1 were calculated, in a supercell of 64 atoms whose images lie 9.8 Å apart. There, at one mean-value k-point, away from Γ, VASP relaxed 27 defect structures with PBEsol, and then, with r²SCAN, the best at each charge that the defect held. A relaxation stops, often at its first step in the second functional, once it is predicted to gain under 4 meV more in the first or 8 meV in the second (16 after its first step), and that gain is counted. One that runs out of steps may have up to 50 meV left. The size correction (after Kumagai and Oba) uses a static permittivity of 4.7 to 5.0 by axis. Of the structures in PBEsol, 12 began from random distortions, at a charge of −1. Where PBEsol left other forms near the best there, the lowest few were relaxed in r²SCAN too. That stage found no clearly lower state that is counted.", "Only the nearest neighbours are listed, so longer bonds may be left out.", "Every value leaves out spin–orbit coupling, which in r²SCAN hardly changes the host's gap.", "The host was relaxed with its symmetry kept. On a coarser k-mesh that both codes took, VASP's gap with the supercell's PAW files differs from our DFT code's in HSE06 by −0.041 eV (−0.4%), and in DD-RSH-CAM by −0.172 eV (−1.1%). The conduction-band bottom is set by our DFT code's gap, so depths below it from VASP's cells would change by as much against VASP's own.", "DD-RSH-CAM's share of exact exchange comes from the electronic permittivity in r²SCAN, and wasn't made self-consistent. Fitted to the screening in the random-phase approximation on r²SCAN's bands, its inverse range is 1.55 Å⁻¹.", "The search can still miss a lower structure. In 91 settled defects of a random sample, twelve further random starting structures at each charge that they held lowered the least energy at some Fermi level by over 0.1 eV in 11, in r²SCAN's first supercell. The median of those falls was 0.4 eV (17% of the gap), and the largest 1.9 eV. Counting unstable charges too, 27 of 424 states fell by over 0.1 eV. This record's values include no such further random structures.", "To scale any error here, 0.1 eV is 0.95% of this crystal's gap in HSE06. The tests and other runs of ours that the methods' notes cite mostly used earlier builds of the programs."], "on r²SCAN": ["Aligned by the mean electrostatic potential, HSE06's valence-band top lies 1.18 eV below r²SCAN's, and its conduction-band bottom 0.26 eV above r²SCAN's, whose gap is 9.08 eV with the supercell's settings. Unless it is said below, a deep level stays put while those edges move, so its depth changes by that edge's shift.", "With r²SCAN, VASP also relaxed the states that are stable or nearly so in a larger supercell, of 152 atoms whose images lie 12.5 Å apart, and corrected them likewise. That changed their energies by −0.02 eV at 0 with the hole trapped and −0.08 eV at −1. The results include those changes, while the structures and the relaxation that follows a capture are the first cell's. Any other charge takes the change of the nearest one that was repeated without a trapped carrier. Counting from the valence-band top, the first cell alone gave (0/−1) at 3.22 eV.", "At the level (0/−1) the hole is localised on a single F (one with 1 Al and 1 Mg neighbours). Its energy is taken from the orbital that it empties, in the distorted cell with that orbital filled, since r²SCAN would spread it out, and moves with the valence-band top from r²SCAN to HSE06. It isn't known whether the defect can turn positive, since no starting structure put a second hole into the first one's distortion.", "At a charge of −1, it has 6 F at 1.92 Å, where Al had 6 F at 1.80 Å. At a charge of 0 the defect has the localised hole. 91% of its orbital is on one F. The F's bond to Al, of 1.73 Å, lengthens by 0.32 Å, and its bond to Mg, of 1.92 Å, lengthens by 0.22 Å. The F moves 0.21 Å relative to those neighbours.", "At a charge of 0 the defect can capture an electron from the conduction-band bottom, which frees 7.35 eV. The atoms then move, by 2.5 amu^½ Å in mass-weighted distance, and give 2.20 eV to phonons, so the emission peaks at 5.15 eV. Of that relaxation, 0.68 eV is the correction for the cell's size, mostly for the ions' polarisation beyond it. The motion and its forces are only those within the cell. By the forces that set off that motion, the phonons' mean energy is 56 meV, and so the Huang–Rhys factor is 39. That makes the band 0.83 eV wide at half its height in the cold, and 0.93 eV at 300 K. The two states' parabolas cross 3.0 eV up, which is the classical barrier to capture without light. Any error in HSE06's gap passes into these energies. Stiff modes rule the phonons' mean energy, so the Huang–Rhys factor is a lower bound. In our tests of an earlier version of this method in GaN, emission peaks were 0.15 to 0.9 eV too low, or 4 to 26% of its gap.", "By this method a hole also traps itself in the perfect crystal, by 1.62 eV, so no more than the rest of its depth binds it to the defect.", "With the Fermi level at the valence-band top, the formation energy is 2.68 eV at a charge of +1. By these runs that charge is never stable, and in a larger cell the defect may not keep it.", "F₂ is taken as no richer than at 1000 K and 1 bar, and all else is at 0 K. With the Fermi level less than 6.25 eV below the conduction-band bottom its energy is below zero, so it would form until it had pushed the Fermi level back.", "HSE06 often makes so wide a gap too narrow, by a few tenths of an eV or, in the widest, by over 2 eV, so levels may lie further from one edge or both than is given, and one just inside the true gap may be missed. The edges' error also passes into the formation energies of charged states, and of those with a shallow or localised carrier.", "The chemical potentials rest on energies at 0 K in r²SCAN, by our DFT code, of the elements, the host and any competing phases, each relaxed within its symmetry and searched for lower magnetic states in small cells. Those phases were picked from lists of known and predicted crystals by earlier calculations and learned potentials' estimates, so one may have been missed. Unmeasured cells that seem to be only the host with a little of the guest weren't counted."], "on HSE06": ["Our DFT code then relaxed the perfect cell and seven of the defect's structures in HSE06, on the same lattice. The perfect cell's atoms moved by up to 0.01 Å, which gained 0.02 eV, and the defect's structures were given the same moves beforehand. The valence-band top and the gap of 10.54 eV are HSE06's by our DFT code for the crystal's own cell, whose atoms were relaxed likewise, but on a k-mesh and with its symmetry kept. That widened the gap by 0.03 eV.", "At each structure's end our DFT code searched for a lower electronic state, with the net spin free. The atoms were held in that search, so it can miss a state that is lower only once they have moved. For the states that count it found none more than 0.03 eV lower.", "At a charge of +1 the defect was also relaxed from the structure and spin that it first had in DD-RSH-CAM, which gave no clearly lower state that it holds tightly. At a charge of 0 the defect was also relaxed from the structure and spin that it first had in DD-RSH-CAM, which gave no clearly lower state that it holds tightly. At a charge of +1 the defect was also relaxed from this hybrid's state at a charge of 0, with a further hole put on another F nearby, which gave no clearly lower state with that hole trapped.", "With r²SCAN, VASP also relaxed the states that are stable or nearly so in a larger supercell, of 152 atoms whose images lie 12.5 Å apart, and corrected them likewise. That changed their energies by −0.02 eV at 0 and −0.08 eV at −1. HSE06 wasn't run in that cell, and its energies at those charges are given the same changes. Any other charge takes the change of the nearest one that was repeated without a trapped carrier. Where its own hole is spread and not trapped, that state takes the change of the one without it.", "As the Fermi level rises through the gap, the defect's charge goes from +1 to 0, then −1. (+1/0) lies 0.56 eV above the valence-band top and 9.98 eV below the conduction-band bottom. (0/−1) lies 1.21 eV above the valence-band top and 9.33 eV below the conduction-band bottom.", "Counting from the valence-band top, the study from r²SCAN's energies, in HSE06's gap of 10.52 eV on r²SCAN's structure, has (0/−1) at 3.17 eV. That study's energy at a charge of 0 isn't plain r²SCAN's, whose self-interaction tends to spread a carrier. The trapped hole's energy is taken from its orbital, as calculated in the same structure without that carrier.", "At a charge of −1, it has 6 F at 1.93 Å, where Al had 6 F at 1.80 Å. At a charge of 0, with one unpaired electron and 93% of the atoms' spin on two F, it has 6 F at 1.84 to 2.03 Å, where Al had 6 F at 1.80 Å, and lies 0.3 Å off the site. At a charge of +1, it has 5 F at 1.79 to 2.12 Å, where Al had 6 F at 1.80 Å (of which 1 F is now 2.50 Å away), and lies 0.5 Å off the site, and one F atom has moved 1.2 Å off its site, and two F have formed a bond of 1.37 Å.", "The defect's own relaxation in HSE06 gained 0.08 eV at +1, 0.15 eV at 0 and 0.01 eV at −1. With self-interaction taken out, the study in r²SCAN traps a hole 3.17 eV from the valence-band top, at a charge of 0. Methods can differ by half an eV or more on such a carrier, even on one structure.", "At a charge of 0 the defect can capture an electron from the conduction-band bottom, which frees 9.33 eV. The atoms then move, by 3.7 amu^½ Å in mass-weighted distance, and give 2.95 eV to phonons, so the emission peaks at 6.38 eV. Of that relaxation, 0.68 eV is the correction for the cell's size, mostly for the ions' polarisation beyond it. The motion and its forces are only those within the cell. By the forces that set off that motion, the phonons' mean energy is 62 meV, and so the Huang–Rhys factor is 47. That makes the band 1.01 eV wide at half its height in the cold, and 1.11 eV at 300 K. The two states' parabolas cross 3.4 eV up, which is the classical barrier to capture without light. Any error in HSE06's gap passes into these energies. Stiff modes rule the phonons' mean energy, so the Huang–Rhys factor is a lower bound. This hybrid's light, as it's calculated here, wasn't checked against measurement.", "In the study in r²SCAN, the last hole at a charge of +1 is bound hardly more deeply, if at all, than one that traps itself in the perfect crystal, which gains 1.62 eV with its self-interaction avoided. So it may belong or pass to the host, and that charge may not be stable. HSE06 often makes so wide a gap too narrow, by a few tenths of an eV or, in the widest, by over 2 eV, so levels may lie further from one edge or both than is given, and one just inside the true gap may be missed.", "The search can miss holes that are trapped on separate anions, and the hybrid was given a further start for them only where its notes say so, on one choice of atoms. So a state with several holes may lie lower than any here, by some tenths of an eV or more, which would move or add levels on the valence band's side.", "This Mg has no valence electron left to give once the defect's charge is −1, so at +1 the further holes are on the host's atoms."], "on DD-RSH-CAM": ["Our DFT code then relaxed the perfect cell and seven of the defect's structures in DD-RSH-CAM, on the same lattice. The perfect cell's atoms moved by up to 0.14 Å, which gained 0.98 eV, and the defect's structures were given the same moves beforehand. The valence-band top and the gap of 15.53 eV are DD-RSH-CAM's by our DFT code for the crystal's own cell, whose atoms were relaxed likewise, but on a k-mesh and with its symmetry kept. That widened the gap by 0.12 eV. DD-RSH-CAM's share of exact exchange falls from 100% at short range to 51% at long range, which is the inverse of the crystal's electronic permittivity, and is half way between at 0.3 Å.", "At each structure's end our DFT code searched for a lower electronic state, with the net spin free. The atoms were held in that search, so it can miss a state that is lower only once they have moved. For the states that count it found none more than 0.03 eV lower.", "At a charge of +1 the defect was also relaxed from the structure and spin that it first had in HSE06, which gave no clearly lower state that it holds tightly. At a charge of 0 the defect was also relaxed from the structure and spin that it first had in HSE06, which gave no clearly lower state that it holds tightly. At a charge of +1 the defect was also relaxed from this hybrid's state at a charge of 0, with a further hole put on another F nearby, which gave the state that counts, whose gain on relaxing is from there. It takes the larger supercell's change at 0, whatever is said of its own charge.", "With r²SCAN, VASP also relaxed the states that are stable or nearly so in a larger supercell, of 152 atoms whose images lie 12.5 Å apart, and corrected them likewise. That changed their energies by −0.02 eV at 0 and −0.08 eV at −1. DD-RSH-CAM wasn't run in that cell, and its energies at those charges are given the same changes. Any other charge takes the change of the nearest one that was repeated without a trapped carrier. Where its own hole is spread and not trapped, that state takes the change of the one without it.", "As the Fermi level rises through the gap, the defect's charge goes from +1 to 0, then −1. (+1/0) lies 3.71 eV above the valence-band top and 11.82 eV below the conduction-band bottom. (0/−1) lies 4.59 eV above the valence-band top and 10.94 eV below the conduction-band bottom.", "Counting from the valence-band top, the study from r²SCAN's energies, in HSE06's gap of 10.5 eV, has (0/−1) at 3.17 eV. That puts (0/−1) 7.35 eV below HSE06's conduction-band bottom. That study's energy at a charge of 0 isn't plain r²SCAN's, whose self-interaction tends to spread a carrier. The trapped hole's energy is taken from its orbital, as calculated in the same structure without that carrier.", "At a charge of −1, it has 6 F at 1.90 Å, where Al had 6 F at 1.77 Å. At a charge of 0, with one unpaired electron and 95% of the atoms' spin on one F, it has 6 F at 1.80 to 2.17 Å, where Al had 6 F at 1.77 Å, and lies 0.3 Å off the site. At a charge of +1, with two unpaired electrons and 95% of the atoms' spin on two F, it has 5 F at 1.77 to 2.14 Å, where Al had 6 F at 1.77 Å (of which 1 F is now 2.20 Å away), and lies 0.5 Å off the site.", "The defect's own relaxation in DD-RSH-CAM gained 0.78 eV at +1, 0.09 eV at 0 and 0.02 eV at −1. With self-interaction taken out, the study in r²SCAN traps a hole 3.17 eV from the valence-band top, at a charge of 0. Methods can differ by half an eV or more on such a carrier, even on one structure.", "At a charge of 0 the defect can capture an electron from the conduction-band bottom, which frees 10.94 eV. The atoms then move, by 3.3 amu^½ Å in mass-weighted distance, and give 2.71 eV to phonons, so the emission peaks at 8.23 eV. Of that relaxation, 0.68 eV is the correction for the cell's size, mostly for the ions' polarisation beyond it. The motion and its forces are only those within the cell. By the forces that set off that motion, the phonons' mean energy is 55 meV, and so the Huang–Rhys factor is 50. That makes the band 0.91 eV wide at half its height in the cold, and 1.02 eV at 300 K. The two states' parabolas cross 6.2 eV up, which is the classical barrier to capture without light. Any error in DD-RSH-CAM's gap passes into these energies. Stiff modes rule the phonons' mean energy, so the Huang–Rhys factor is a lower bound. This hybrid's light, as it's calculated here, wasn't checked against measurement.", "In the study in r²SCAN, the last hole at a charge of +1 is bound hardly more deeply, if at all, than one that traps itself in the perfect crystal, which gains 1.62 eV with its self-interaction avoided. So it may belong or pass to the host, and that charge may not be stable. In our tests on seven alkali halides, DD-RSH-CAM's gap was within 0.45 eV of the measured one in five, and 0.8 and 1.3 eV too wide in the two fluorides. So this gap may be too wide, and levels may lie nearer one edge or both than is given.", "The search can miss holes that are trapped on separate anions, and the hybrid was given a further start for them only where its notes say so, on one choice of atoms. So a state with several holes may lie lower than any here, by some tenths of an eV or more, which would move or add levels on the valence band's side.", "A further hole began with its spin parallel to the others. "]}, "run_times": ["HSE06 single point, with a search for lower states, in our DFT code, 2 runs (64 atoms): 92 to 109 s each on 8 vCPUs (AMD EPYC, Intel Xeon).", "HSE06 relaxation, with a search for lower states, in our DFT code, 8 runs (64 atoms): 71 to 3,107 s each on 8 vCPUs (AMD EPYC, Intel Xeon).", "HSE06 band edges of the host in our DFT code (8 atoms): 6 s on 16 vCPUs (AMD EPYC).", "HSE06 relaxation of the host's own cell in our DFT code (8 atoms): 19 s on 8 vCPUs (AMD EPYC).", "HSE06 band edges of the host in our DFT code (8 atoms): 10 s on 8 vCPUs (AMD EPYC).", "DD-RSH-CAM single point, with a search for lower states, in our DFT code, 2 runs (64 atoms): 86 to 190 s each on 8 vCPUs (AMD EPYC).", "DD-RSH-CAM relaxation, with a search for lower states, in our DFT code, 9 runs (64 atoms): 182 to 4,250 s each on 8 vCPUs (AMD EPYC, Intel Xeon).", "DD-RSH-CAM band edges of the host in our DFT code (8 atoms): 11 s on 16 vCPUs (AMD EPYC).", "DD-RSH-CAM relaxation of the host's own cell in our DFT code (8 atoms): 32 s on 8 vCPUs (AMD EPYC).", "DD-RSH-CAM band edges of the host in our DFT code (8 atoms): 18 s on 8 vCPUs (AMD EPYC).", "HSE06 single point of a reference in our DFT code, 2 runs (1 to 2 atoms): 11 to 24 s each on 8 vCPUs (AMD EPYC).", "r²SCAN single point, with a search for lower states, in our DFT code, 3 runs (64 atoms): 21 to 87 s each on 8 vCPUs (AMD EPYC, Intel Xeon).", "r²SCAN single point of a reference in our DFT code, 2 runs (1 to 2 atoms): 3 to 4 s each on 8 vCPUs (AMD EPYC)."]}